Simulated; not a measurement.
{"series": "Ta adatoms on θ-TaN(0001), with different endings", "what_changes": "the surface's ending", "about": "These values are gathered from the members' own records, and the series may have further members that aren't given here. A pair of members is compared in the methods that have both. The methods disagree on it if two put it in opposite orders, each by more than any stated margin, and it's otherwise too close to tell if one is within that margin. Signs are counted likewise. A percentage is null where the mean size is within the margin. Agreement between methods doesn't show that they're right.", "quantities": [{"quantity": "adsorption energy, in eV", "methods_and_checks": ["Plane-wave PAW in the DFT code. Sites and paths were searched on a learned potential that was corrected to each member's first method, and were converged in every semilocal one, while any hybrid's values are single points. An adsorption energy is from the clean slab and the free atom, and is negative where the atom binds. Against 26 measured adsorption energies of metal atoms, nearly all on metals, r²SCAN+rVV10's median error is 26% (0.53 eV; always guessing the measured median gives 15%), and it binds too strongly in 21. That misses our mark of 10%."], "members": [{"member": "bare θ-TaN(0001), ending in Ta", "note": "Its own record lists a doubt.", "rev-vdW-DF2": -6.812, "r²SCAN+rVV10": -7.048, "RPBE": -6.182}, {"member": "θ-TaN(0001), with a full layer of NH in the places of the next N", "note": "Its own record lists a doubt, and the adatom is only metastable on the surface. A rearranged structure has an adsorption energy of -8.54 eV in rev-vdW-DF2. Its lowest site has opened a bond of the surface's caps.", "rev-vdW-DF2": -8.258, "r²SCAN+rVV10": -8.423, "RPBE": -7.412}], "agreement": {"margin": 0.02, "all methods": {"on_each_member's_sign": {"agree": 2, "disagree": 0}, "on_each_pair's_order": {"agree": 1, "disagree": 0}}, "r²SCAN+rVV10 against rev-vdW-DF2": {"on_each_member's_sign": {"agree": 2, "disagree": 0}, "on_each_pair's_order": {"agree": 1, "disagree": 0}, "mean_difference": -0.201, "mean_absolute_difference_as_percent_of_the_mean_size": 2.7, "mean_absolute_difference_in_changes_between_members_as_percent_of_their_mean_size": 4.9}, "RPBE against rev-vdW-DF2": {"on_each_member's_sign": {"agree": 2, "disagree": 0}, "on_each_pair's_order": {"agree": 1, "disagree": 0}, "mean_difference": 0.738, "mean_absolute_difference_as_percent_of_the_mean_size": 9.8, "mean_absolute_difference_in_changes_between_members_as_percent_of_their_mean_size": 14.9}}}]}